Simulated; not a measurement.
{"formula": "SrCaSn", "space_group": "Pnma", "property": "surface energy and band edges", "of": {"face": "(0 0 1)", "termination": "Sr, with Sn at 0.71 Å beneath it as cut"}, "method": {"name": "r²SCAN on a slab, with HSE06 for the band edges that are marked so", "program": "dft", "known_error": "In our tests on ten faces, ionisation energies were on average 0.4 eV off in HSE06 and 0.8 in r²SCAN, and up to 1.1 and 1.7 too low (MgO), and seven faces' affinities 0.3 and 0.4 eV off on average, and up to 0.9 and 1.2; the surface energy is untested."}, "notes": ["The band edges are the crystal's own, and leave out the face's states in the gap.", "The cut breaks 13.7 Sr–Ca (3.79 to 3.89 Å), 9.2 Sr–Sn (3.74 Å) and 4.6 Ca–Sn (3.23 Å) bonds per nm², for the two new faces together.", "The Sr–Ca pairs were taken for bonds by their distances alone. Here those atoms are at most weakly bonded to each other, so those pairs are better read as contacts.", "The slab is bare and stoichiometric. A learned potential (PET-OMat) chose its cut and starting positions, from which r²SCAN relaxed it, with its middle held. A reconstruction may have been missed.", "The values leave out spin–orbit coupling."], "structure": {"cell": {"a": 8.455, "b": 5.17, "c": 9.609}, "sites": [["Sr", "4c", 0.0211, 0.25, 0.1821], ["Ca", "4c", 0.1488, 0.25, 0.5714], ["Sn", "4c", 0.2652, 0.25, 0.8916]], "relaxed_in": "r²SCAN", "starting_structure": "a measured one from the Crystallography Open Database", "slab": {"atoms": 36, "thickness_A": 28.8, "surface_cell": {"a": 5.17, "b": 8.46, "gamma": 90.0}}}, "values": {"surface_energy_J_per_m2": 0.67, "ionisation_energy_eV": 2.63, "electron_affinity_eV": 2.03, "ionisation_energy_hse06_eV": 2.67, "electron_affinity_hse06_eV": 2.0, "gap_at_face_eV": 0.47, "empty_surface_states_below_conduction_bottom_eV": 0.12, "tensile_surface_stress_averaged_over_directions_N_per_m": -0.1, "outer_atoms_move_out_from_slab_middle_A": {"Sr": -0.17}}, "ground_state": {"method": "r²SCAN", "program": "dft", "energy_above_hull_meV_per_atom": 0, "magnetic_order": "none"}, "notes_on_the_results": {"notes": ["The remaining notes are on the crystal's structure and ground state.", "At its size, the gap in r²SCAN is typically 20 to 40% too narrow, by our tests, and can be under half the real one."]}, "run_times": {"this_property": ["The learned potential PET-OMat, first guess at the structure, which DFT may not use (12 atoms): 9 s on 4 vCPUs (Intel Xeon).", "The learned potential PET-OMat, screening and relaxations of candidate slabs, 3 runs (at most 128 atoms): from 24 s (1 face) to 2.4 min (13 faces) on 16 vCPUs, summing to 3.5 min.", "r²SCAN relaxation in a fixed cell (24 atoms, 15 k-points, cell with vacuum, 5 steps): 4 s on one H100 GPU.", "r²SCAN relaxation in a fixed cell, 4 runs (cell with vacuum): from 25 s (24 atoms, 10 k-points, 5 steps) to 53 s (36 atoms, 10 k-points, 6 steps) on 16 vCPUs (AMD EPYC), summing to 2.5 min.", "r²SCAN relaxation in a fixed cell (24 atoms, 15 k-points, cell with vacuum, 5 steps): 82 s on 4 vCPUs (AMD EPYC 9R45).", "r²SCAN single point, 8 runs: from 19 s (12 atoms, 108 k-points) to 97 s (24 atoms, 24 k-points, cell with vacuum) on 4 vCPUs, summing to 6.2 min.", "r²SCAN single point, 4 runs (cell with vacuum): from 20 s (24 atoms, 18 k-points) to 50 s (36 atoms, 24 k-points) on 16 vCPUs (AMD EPYC), summing to 2.1 min.", "r²SCAN single point with band energies, 3 runs (36 atoms, cell with vacuum): from 40 s (18 k-points, bands at 18 k-points) to 94 s (24 k-points, bands at 22 k-points) on 16 vCPUs (AMD EPYC), summing to 3.1 min.", "r²SCAN single point with band energies (12 atoms, 54 k-points, bands at 1 k-point): 16 s on 4 vCPUs (AMD EPYC).", "HSE06 single point with band energies (12 atoms, 54 k-points, bands at 4 k-points): 27 s on 32 vCPUs (AMD EPYC).", "HSE06 single point, 3 runs (24 atoms, 8 k-points, cell with vacuum): 10 to 15 min each on 16 vCPUs (AMD EPYC), summing to 37 min.", "Together these used 14 vCPU-hours and 4 s of an H100.", "These runs were for 3 cuts of its faces together."]}}